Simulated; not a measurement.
{"formula": "La3Ni4P4O2", "space_group": "I4/mmm", "property": "surface energy and work function", "of": {"face": "(1 1 14)", "terminations": ["Ni2P (out of LaNi2P), with P at 0.12 Å, La (out of LaO2) at 1.35 Å, Ni2P (out of LaNi2P) at 1.59 Å and P at 1.71 Å beneath it as cut", "La (out of LaNi2P), with 2 O (out of LaO2) at 0.25 Å, LaNi2P at 0.50 Å, P at 0.62 Å, La (out of LaNi2P) at 1.59 Å and LaO2 at 1.84 Å beneath it as cut"]}, "method": {"name": "r²SCAN on a slab", "program": "dft", "known_error": "In our r²SCAN tests, work functions were 0.2 eV too low on average and up to 0.7 (37 faces of 16 crystals), and five elements' mean surface energies within 21% of measurement; compounds' are untested."}, "notes": ["The slab has no spin, so any moment that Ni would take up at the face is left out.", "The surface stress is rough: in our test on one face of a metal, it went from 0.8 to 1.9 N/m with the mesh and the thickness.", "The cut isn't flat, but goes round some atoms.", "The cut breaks 15.0 La–P (3.17 to 3.37 Å), 6.0 Ni–P (2.24 to 2.26 Å), 3.0 La–Ni (3.25 Å), 3.0 La–O (2.35 Å) and 1.5 La–La (3.96 Å) bonds per nm², for the two new faces together.", "The slab's two sides differ, so its energy and stress are their means, and any pair of numbers is in the order of the terminations.", "The slab is bare and stoichiometric. A learned potential (PET-OMat) chose its cut, and r²SCAN relaxed it from the crystal's own positions, with its middle held. A reconstruction may have been missed, and no other thickness was tried."], "caution": "Some of these results are doubtful; see the notes after them.", "structure": {"cell": {"a": 3.963, "c": 27.062}, "sites": [["La", "2a", 0, 0, 0], ["La", "4e", 0, 0, 0.297], ["Ni", "8g", 0, 0.5, 0.0951], ["P", "4e", 0, 0, 0.1338], ["P", "4e", 0, 0, 0.4451], ["O", "4d", 0, 0.5, 0.25]], "relaxed_in": "r²SCAN", "starting_structure": "a calculated one from the Open Quantum Materials Database", "slab": {"atoms": 91, "thickness_A": 11.1, "surface_cell": {"a": 5.6, "b": 23.83, "gamma": 90.0}}}, "values": {"mean_surface_energy_J_per_m2": null, "work_function_eV": [3.91, 3.15], "mean_tensile_surface_stress_averaged_over_directions_N_per_m": 0.3, "outer_atoms_move_out_from_slab_middle_A": [{"P": -0.13, "Ni": -0.46}, {"La": -0.05}]}, "ground_state": {"method": "r²SCAN", "program": "dft", "energy_above_hull_meV_per_atom": 11, "magnetic_order": "none"}, "notes_on_the_results": {"notes": ["Relaxed in a learned potential, the crystal would itself distort in this face's cell. That may have lowered the surface energy by up to 1.16 J/m², so it isn't given as a value. The slab's free planes may have distorted too, so its other values are less sure."]}, "run_times": {"this_property": ["The learned potential PET-OMat, first guess at the structure, which DFT may not use (13 atoms): 8 s on 4 vCPUs (Intel Xeon).", "The learned potential PET-OMat, screening and relaxations of candidate slabs, 3 runs (at most 112 atoms): from 34 s (1 face) to 2.6 min (14 faces) on 16 vCPUs (AMD EPYC), summing to 3.9 min.", "r²SCAN relaxation in a fixed cell, 2 runs (cell with vacuum, 6 steps): 67 s (13 atoms, 100 k-points) and 4.0 min (26 atoms, 49 k-points) on 4 vCPUs (Intel Xeon).", "r²SCAN relaxation in a fixed cell, 6 runs (cell with vacuum): from 27 s (13 atoms, 100 k-points, 6 steps) to 14 min (78 atoms, 20 k-points, 9 steps) on 16 vCPUs, summing to 39 min.", "r²SCAN single point, 5 runs: from 67 s (13 atoms, 196 k-points, cell with vacuum) to 3.8 min (13 atoms, 1,008 k-points) on 4 vCPUs, summing to 12 min.", "r²SCAN single point, 7 runs: from 14 s (13 atoms, 196 k-points, cell with vacuum) to 7.5 min (78 atoms, 28 k-points, cell with vacuum) on 16 vCPUs, summing to 25 min.", "Together these used 19 vCPU-hours.", "These runs were for 8 cuts of its faces together."]}}